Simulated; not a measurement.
{"formula": "IrSi3", "space_group": "P6_3mc", "property": "sound speeds, the Debye temperature, and rough estimates of the thermal conductivity", "method": {"name": "Christoffel's equation for sound, starting from the crystal as relaxed in PBE", "program": "dft", "in_general": "The elastic constants, from strained cells in the ground state's own method, give the speeds and the Debye temperature. Cahill's model gives the conductivity of a glass, and Slack's formula a rough one for the crystal, with no scattering calculated and the anharmonicity guessed from Poisson's ratio. In our test on 51 measured crystals, with r²SCAN's elastic constants, Slack's was typically off by a factor of 2.6, either way. The ground state's own program gives the stresses. Our own scripts fit the elastic constants to them, and apply the published formulas."}, "caution": "Some of these results are doubtful; see the notes after them.", "values": {"longitudinal_sound_speed_of_a_polycrystal_in_km/s": null, "shear_sound_speed_of_a_polycrystal_in_km/s": null, "Debye_mean_of_the_sound_speeds_in_km/s": null, "highest_sound_speed_in_any_direction_in_km/s": null, "lowest_sound_speed_in_any_direction_in_km/s": null, "acoustic_impedance_of_a_polycrystal_in_MRayl": null, "Debye_temperature_from_the_elastic_constants_in_K": null, "least_lattice_thermal_conductivity_at_300_K_by_Cahill's_model_in_W/(m_K)": null, "lattice_thermal_conductivity_at_300_K_by_Slack's_formula_in_W/(m_K)": null}, "structure": {"cell": {"a": 4.778, "c": 6.425}, "sites": [["Ir", "2b", "1/3", "2/3", 0], ["Si", "6c", 0.1669, 0.8331, 0.325]], "relaxed_in": "PBE", "starting_structure": "a calculated one from the Materials Project"}, "notes_on_the_results": {"notes": ["Sound, from the elastic constants by the DFT code's PBE: there are no speeds to give.", "Stiffness: a strain of about 2% moves atoms by up to 0.44 Å, too far for the stresses to be taken as linear in it, so there are no reliable elastic constants. The crystal is very soft along that motion, or unstable. Atoms of the site Si move furthest, one of them roughly along c, under the strain ε₁ = −0.5%, ε₂ = −1.5%, ε₄ = −1.5%, ε₅ = +2.6%, ε₆ = −1.7% (x along a and y in the plane of a and b).", "A linear fit to the stresses all the same gives, in GPa, C₁₁ = 28.7, C₁₂ = 288, C₁₃ = 67.2, C₃₃ = 165, C₄₄ = −1.4 (atoms relaxed under strains of about 2%, x along a and y in the plane of a and b). By those the crystal would be mechanically unstable. These numbers may be far off, and don't count as results."]}, "run_times": {"this_calculation": ["PBE relaxation in a fixed cell for the elastic constants, 4 runs (8 atoms, 2,156 k-points): from 11 s (5 steps) to 2.6 min (21 steps) on 16 vCPUs, summing to 5.5 min."]}}